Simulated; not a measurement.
{"formula": "MgFe2Cr3O8", "space_group": "Cm", "property": "effective masses", "method": {"name": "r²SCAN+U without spin–orbit coupling or phonons, as the bare bands' conductivity masses, averaged over each edge's carriers at 300 K", "program": "The DFT code and BoltzTraP2 26.3.1"}, "notes": ["A carrier's mass is the harmonic mean over directions.", "The distance to the next band is the least at one k-point, among the states within 0.1 eV of the edge.", "The moments are held in their order, which a real crystal may have lost at 300 K. Another order, even of nearly the same energy, can halve or double a heavy mass.", "Values are capped at 50 mₑ. A heavier mass is only rough, and the interpolation's noise can make it far too light.", "These masses can depend strongly on the U, and with the same U two codes differed by a quarter in one of our tests. Real carriers in such a crystal may hop as small polarons, which are left out.", "The remaining notes are on the crystal's structure and ground state.", "In our tests on oxides, the gap in r²SCAN with a U missed measured ones by 0.5 eV on average, and was about as often too wide as too narrow.", "r²SCAN+U can choose the wrong magnetic order, or give one to a crystal that really has none.", "With a U, an order of the d orbitals can distort a crystal far more than it really does."], "caution": "Some of these results are doubtful; see the notes after them.", "values": {"electron_mass_mₑ": 37, "electron_masses_by_direction_mₑ": {"along b": 21, "along a": 33, "normal to the ab plane": "over 50"}, "electron_density_of_states_mass_mₑ": 24, "effective_density_of_conduction_states_at_300_K_per_cm3": 2.9e+21, "distance_to_the_next_conduction_band_of_its_spin_eV": 0.0, "hole_mass_mₑ": 42, "hole_masses_by_direction_mₑ": {"along a": 20, "along b": 49, "normal to the ab plane": "over 50"}, "hole_density_of_states_mass_mₑ": 16, "effective_density_of_valence_states_at_300_K_per_cm3": 1.6e+21, "distance_to_the_next_valence_band_of_its_spin_eV": 0.78}, "structure": {"cell": {"a": 10.271, "b": 5.931, "c": 5.913, "beta": 124.68}, "sites": [["Mg", "2a", 0, 0, 0], ["Fe", "2a", 0.2482, 0, 0.7503], ["Fe", "2a", 0.6233, 0, 0.8718], ["Cr", "2a", 0.6258, 0, 0.3717], ["Cr", "4b", 0.3744, 0.2502, 0.3729], ["O", "2a", 0.3856, 0, 0.6098], ["O", "2a", 0.3884, 0, 0.1606], ["O", "2a", 0.8641, 0, 0.1363], ["O", "2a", 0.8636, 0, 0.5903], ["O", "4b", 0.1105, 0.2721, 0.6047], ["O", "4b", 0.137, 0.2692, 0.1375]], "relaxed_in": "r²SCAN+U (U = 2.5 eV on Fe and 1 eV on Cr)", "starting_structure": "a calculated one from the Materials Project"}, "ground_state": {"method": "r²SCAN+U", "program": "dft", "energy_above_hull_meV_per_atom": 11, "magnetic_order": "antiferromagnetic"}, "notes_on_the_results": {"notes": ["Electrons: 21.4 mₑ along b, 32.6 along a and 330 normal to the ab plane, with a harmonic mean of 37.3. Their density-of-states mass, with all bands and valleys, is 23.9 mₑ. At the edge's own wavevector, the next band of its spin lies 0.02 eV higher. Among the states within 0.1 eV of the edge, that vertical distance falls to zero.", "Holes: 20.0 mₑ along a, 49.1 along b and 2700 normal to the ab plane, with a harmonic mean of 42.3. Their density-of-states mass, with all bands and valleys, is 16.3 mₑ. At the edge's own wavevector, the next band of its spin lies 0.78 eV lower. Among the states within 0.1 eV of the edge, that vertical distance is no smaller.", "The magnetic cell is twice as large as the crystal's primitive cell. That folds the bands, so the next band can be the same one, brought from another wavevector.", "The remaining notes are on the crystal's structure and ground state.", "The crystal's structure is within 0.1 Å of space group R3m.", "The crystal's relaxation began in space group R3m with 14 atoms in the primitive cell, and didn't keep that symmetry."], "on_the_method": {"known_error": "We have no test on magnets or on bands as narrow as its electrons' and holes', whose masses depend strongly on the functional and the U, and whose real carriers often hop as small polarons."}}, "run_times": {"this_property": ["r²SCAN+U single point with band energies, 4 runs (28 atoms, 160 k-points, spin-polarised): from 1.9 min (bands at 57 k-points) to 3.8 min (bands at 320 k-points) on 16 vCPUs (AMD EPYC), summing to 12 min.", "BoltzTraP2, band interpolation and Boltzmann transport (28 atoms, 8 bands, 100 irreducible k-points): 4 s on 4 vCPUs (AMD EPYC).", "Together these used 3.1 vCPU-hours."]}}